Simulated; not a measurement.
{"formula": "Dy2BiO2", "space_group": "I4/mmm", "property": "optical response and colour of a metal", "method": {"name": "r²SCAN", "program": "our DFT code", "known_error": "In our tests on 21 metals, its reflectance near 633 nm missed the measured one by 4 percentage points in the median, but by 19 to 28 in copper, TiN and AuAl₂, and in an earlier test by 38 in VN."}, "notes": ["The spectrum is that of independent particles, without local fields or spin–orbit coupling. The free electrons' damping isn't calculated, but taken as 0.1 eV. The transitions between bands are smeared by 0.1 eV, and their lifetimes, which would smooth peaks and dips, are left out.", "The 4f electrons of Dy are held in the core, so every transition from or to them is missing.", "The lowest plasmon is taken as the first energy at which ε₁ rises through zero with an ε₂ under 2, or under 5 if that zero is sharp. The strongest peak of energy loss can lie far higher.", "The remaining notes are on the crystal's structure and ground state.", "Dy is calculated as trivalent, with its 4f electrons held in the core, so their moment and levels are left out. Its PAW file is pslibrary's, regenerated with an added f projector that was set by agreement with VASP.", "The ground state's values with spin–orbit coupling are our DFT code's without it, plus the changes that VASP finds in r²SCAN, since our DFT code can't add it with our PAW files that hold 4f electrons in the core."], "structure": {"cell": {"a": 3.857, "c": 13.461}, "sites": [["Dy", "4e", 0, 0, 0.3319], ["Bi", "2a", 0, 0, 0], ["O", "4d", 0, 0.5, 0.25]], "relaxed_in": "r²SCAN", "starting_structure": "a calculated one from the Materials Project"}, "values": {"unscreened_plasma_energy_of_free_electrons_eV": 4.83, "least_unscreened_plasma_energy_over_polarisations_eV": 0.27, "polarisation_of_plasmon_and_onset": "across c", "lowest_plasmon_eV": 2.33, "interband_onset_eV": null, "width_of_clear_window_above_plasmon_eV": 0.43, "reflectance_percent": {"450 nm": 16, "550 nm": 45, "633 nm": 65, "650 nm": 66}, "permittivity_at_633_nm": {"ε1": 0.24, "ε2": 0.46}, "dip_in_reflectance": {"wavelength_nm": 500, "reflectance_percent": 9}, "interband_ε2": {"0.5 eV": 11, "0.75 eV": 2.3, "1 eV": 0.89, "1.25 eV": 0.41, "1.5 eV": 0.22, "2 eV": 0.15, "3 eV": 1.4, "5 eV": 9.0}, "colour_CIELAB": {"L*": 70, "a*": 23, "b*": 43, "C*": 49}, "sunlight_absorbed_by_an_opaque_piece_percent": 45, "daylight_through_a_10_nm_film_percent": 83, "width_of_hyperbolic_range_eV": 1.98, "absorption_of_a_small_sphere_in_water_um2_per_um3": {"400 to 700 nm": 28, "700 to 1350 nm": 2.8}, "mean_interband_ε2_from_800_to_2500_nm": 1.9}, "ground_state": {"method": "r²SCAN", "program": "our DFT code", "energy_above_hull_meV_per_atom": 0, "magnetic_order_without_4f_moments": "none"}, "notes_on_the_results": {"notes": ["A reflectance is a flat surface's at normal incidence, and the colour is that of its mirror reflection in daylight. They and ε are means over polarisations. The film is free-standing, and the sunlight is AM1.5G. The sphere is far smaller than the wavelength, and a value for a range is a mean over photon energy. The dip is the lowest clear local minimum from 390 to 750 nm, and its place is only rough.", "The crystal is so anisotropic that the film is calculated from the whole tensor of ε, and not from its mean. The film's value is the daylight that passes through flat grains which are much wider than the wavelength, averaged over all their orientations, for unpolarised light that falls face on. A single crystal 10 nm thick would pass 72 to 93%, depending on its orientation. A film whose grains are far smaller than its thickness would pass 81%, by Bruggeman's effective medium. We haven't tested either model of the grains against a measured film, and grains of a size between them can give a value outside both.", "The free electrons' plasma energy is 4.83 eV (5.9 across c and 0.3 along c). The plasmon is given for light polarised across c, where the crystal conducts best. With the transitions between bands, the lowest plasmon lies at 2.33 eV, where that polarisation's ε₁ rises through zero and ε₂, with the free electrons' part, is 0.41. By axis, the lowest plasmons are: 2.33 eV across c and 7.99 eV along c.", "Up to 8 eV, the mean ε₂ of the transitions between bands has a local peak of 11 at 4.7 eV. For light polarised across c, the ε₂ of the transitions between bands is already over 1 at 0.3 eV, the lowest energy that is looked at, so no onset is given. But it falls under 1 higher up. Counting only energies below 5 eV, it stays there longest from 1.09 eV, and that stretch ends at 2.76 eV. It stays under 1 from the plasmon up to 2.76 eV, which is a clear window of 0.43 eV.", "At 633 nm, by axis, ε is −3.6 + 0.65i across c and 7.9 + 0.09i along c. Depending on the polarisation, it reflects 86% across c and 22% along c, a contrast of 64 points.", "Between 0.5 and 5 eV, a small sphere of it in water absorbs with its most prominent peak at 1.96 eV, where its cross-section for each volume is 216 μm² per μm³ and ε is −3.6 + 0.65i for the polarisation that absorbs most. The sphere's plasmon needs ε₁ near −3.5 and a small ε₂.", "From 0.3 eV, the lowest energy that is looked at, to 2.28 eV the crystal is hyperbolic: ε₁ is negative for one polarisation and positive for another, and in both larger in size than ε₂. The loss matters least at 1.48 eV, where ε is −12 + 1.4i across c and 7.4 + 0.01i along c. Its upper end is set by the negative ε₁, and just beyond it ε is −0.37 + 0.43i across c."]}, "run_times": {"this_property": ["Our DFT code, r²SCAN single point with independent-particle optics (5 atoms, 576 k-points, 40 empty bands): 5.3 min on 4 vCPUs (AMD EPYC)."]}}